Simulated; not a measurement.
{"formula": "Pd2PtBi", "space_group": "Pmma", "property": "optical response and colour of a metal", "method": {"name": "r²SCAN", "program": "dft", "known_error": "In our tests on 21 metals, its reflectance near 633 nm missed the measured one by 4 percentage points in the median, but by 19 to 28 in copper, TiN and AuAl₂, and in an earlier test by 38 in VN."}, "notes": ["The spectrum is that of independent particles, without local fields or spin–orbit coupling. The free electrons' damping isn't calculated, but taken as 0.1 eV. The transitions between bands are smeared by 0.1 eV, and their lifetimes, which would smooth peaks and dips, are left out.", "A reflectance is a flat surface's at normal incidence, and the colour is that of its mirror reflection in daylight. They and ε are means over polarisations. The film is free-standing and has that mean ε, and the sunlight is AM1.5G. The sphere is far smaller than the wavelength, and a value for a range is a mean over photon energy.", "The lowest plasmon is taken as the first energy at which ε₁ rises through zero with an ε₂ under 2, or under 5 if that zero is sharp. The strongest peak of energy loss can lie far higher. Over 8 eV ε₁ often grazes zero, so the plasmon can be many eV wide, and another zero could have counted. Its energy hasn't been tested against measurement."], "values": {"unscreened_plasma_energy_of_free_electrons_eV": 2.89, "least_unscreened_plasma_energy_over_polarisations_eV": 2.62, "polarisation_of_plasmon_and_onset": "along c", "lowest_plasmon_eV": 18.12, "interband_onset_eV": null, "reflectance_percent": {"450 nm": 58, "550 nm": 61, "633 nm": 63, "650 nm": 64}, "permittivity_at_633_nm": {"ε1": -6.3, "ε2": 28}, "interband_ε2": {"0.5 eV": 87, "0.75 eV": 68, "1 eV": 52, "1.25 eV": 46, "1.5 eV": 38, "2 eV": 27, "3 eV": 14, "5 eV": 7.6}, "plasmonic_quality_−ε1/ε2_at_633_nm": 0.23, "colour_CIELAB": {"L*": 82, "a*": 1, "b*": 3, "C*": 3}, "sunlight_absorbed_by_an_opaque_piece_percent": 36, "daylight_through_a_10_nm_film_percent": 18, "width_of_hyperbolic_range_eV": 0.0, "absorption_of_a_small_sphere_in_water_um2_per_um3": {"400 to 700 nm": 14, "700 to 1350 nm": 3.5}, "mean_interband_ε2_from_800_to_2500_nm": 57}, "structure": {"cell": {"a": 9.406, "b": 5.779, "c": 5.14}, "sites": [["Pd", "2a", 0, 0, 0], ["Pd", "2f", 0.25, 0.5, 0.3475], ["Pd", "4h", 0, 0.2501, 0.5], ["Pt", "4k", 0.25, 0.2472, 0.8286], ["Bi", "2b", 0, 0.5, 0], ["Bi", "2e", 0.25, 0, 0.3453]], "relaxed_in": "r²SCAN", "starting_structure": "a calculated one, made by putting other elements into a structure from the Materials Project or the Crystallography Open Database and relaxing it with the learned potential PET-OMat"}, "ground_state": {"method": "r²SCAN", "program": "dft", "energy_above_hull_meV_per_atom": 36, "magnetic_order": "none"}, "notes_on_the_results": {"notes": ["The free electrons' plasma energy is 2.89 eV (2.9 along a, 2.6 along b and 3.1 along c). The plasmon is given for light polarised along c, where the crystal conducts best. That polarisation's ε₁ first rises through zero at 0.30 eV, but with an ε₂ of 128 that is too damped to count as a plasmon. The lowest zero that is sharp, or has little loss, is the plasmon at 18.12 eV.", "For light polarised along c, the ε₂ of the transitions between bands is already over 1 at 0.3 eV, the lowest energy that is looked at, so no onset is given. A clear window, in which it stays under 1 just above the plasmon, is looked for only where the plasmon lies under 5 eV.", "At 633 nm, depending on the polarisation, it reflects 64% along a, 64% along b and 62% along c, a contrast of 3 points by the unrounded values.", "The absorption of a small sphere of it in water has no strong, clear peak between 0.5 and 5 eV, but rises to 64 μm² per μm³ by 5 eV. The sphere's plasmon needs ε₁ near −3.5 and a small ε₂.", "From 0.56 eV to 1.44 eV, ε₁ is negative for one polarisation and positive for another. But to count as hyperbolic it has to be larger in size than ε₂ in both, and no such range is 0.05 eV wide. Within that stretch it comes nearest at 0.72 eV, where ε is 5.7 + 72i along a, 13 + 75i along b and −7.1 + 73i along c."]}, "run_times": {"this_property": ["r²SCAN single point with independent-particle optics (16 atoms, 224 k-points, 112-point k-mesh for the optics, 283 bands, k·p interpolation between the k-points): 9.1 min on 4 vCPUs (Intel Xeon)."]}}